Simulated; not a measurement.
{"formula": "MgZnSe2", "space_group": "Pmc2_1", "property": "self-trapping of a carrier as a small polaron", "of": {"carrier": "hole"}, "method": {"name": "r²SCAN+rVV10 supercell at one k-point, searched from several distortions in PBEsol, with the carrier's self-interaction avoided by taking its energy from an orbital of the distorted, neutral cell and its forces from a run with a twentieth of it, and corrected for the cell's size", "program": "VASP 6.6.1, with our DFT code for the permittivities, and pydefect 0.10.1 for the correction", "known_error": "In 34 cases in oxides and halides, of which only three were free holes, it agreed with measurement on whether a carrier traps itself."}, "notes": ["A starting distortion around a single atom was calculated for Se, and for no other element.", "The remaining notes are on the crystal's structure and ground state.", "The gap in r²SCAN+rVV10 is typically 20 to 30% too narrow, by our tests."], "caution": "Some of these results are doubtful; see the notes after them.", "structure": {"cell": {"a": 4.081, "b": 7.11, "c": 6.685}, "sites": [["Mg", "2a", 0, 0.1706, 0], ["Zn", "2b", 0.5, 0.3363, 0.4994], ["Se", "2a", 0, 0.1738, 0.3841], ["Se", "2b", 0.5, 0.3436, 0.8662]], "relaxed_in": "r²SCAN+rVV10", "starting_structure": "a calculated one from the Alexandria database"}, "values": {"trapping_energy_eV": 0.0}, "ground_state": {"method": "r²SCAN+rVV10", "program": "our DFT code", "energy_above_hull_meV_per_atom": 27, "magnetic_order": "none"}, "notes_on_the_results": {"notes": ["The supercell has 48 atoms, and its images lie 9.8 Å apart. In that cell, at one mean-value k-point, away from Γ, VASP relaxed four starting distortions with PBEsol, and then with r²SCAN+rVV10 the two lowest that stayed localised and the likeliest that didn't. In r²SCAN+rVV10, at that k-point, the undistorted cell's highest filled orbital is 85% on Se and 13% on Zn, counting only what lies within spheres about the atoms.", "No self-trapped hole was found. Held on a single Se (one with 2 Mg and 2 Zn neighbours), it costs 0.29 eV more than a free hole at the valence-band top, and is on the verge of spreading out. So the trapping energy is given as 0. A large polaron, wider than the cell, isn't ruled out.", "Another form of this crystal is 3 meV per atom lower, so this one may be unstable to a distortion that this supercell can't hold."]}, "run_times": {"this_property": ["Our DFT code, r²SCAN single point, 2 runs (8 atoms): 7 s (54 k-points) and 10 s (192 k-points) on 4 vCPUs (AMD EPYC).", "Our DFT code, r²SCAN single point with band energies, 2 runs (8 atoms, 54 k-points): 8 s (bands at 4 k-points) and 16 s (bands at 78 k-points) on 4 vCPUs (AMD EPYC).", "Our DFT code, r²SCAN DFPT Γ-point phonons, permittivity and Born charges with their ground state (8 atoms, 90 k-points, further k-points of its own for the field's response): 95 s on 16 vCPUs (Intel Xeon).", "pydefect, finite-size charge corrections, 5 runs: 2 to 4 s each on 4 vCPUs (AMD EPYC), summing to 14 s."]}}